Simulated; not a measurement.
{"property": "core-level binding energies and their shifts (XPS)", "surface": "bare Ru(0001)", "species": "ZnMe2 (dimethylzinc), after a reaction on the surface. It is split into CH3Zn (bonded to the surface's Ru) and CH3 (bonded to the surface's Ru). Within the adsorbate 1 Zn–C bond opened.", "structure_from": "r²SCAN+rVV10 in our DFT code relaxed it, after a search with a learned potential. That search was for the whole adsorbate and met this product on the way, so other products may lie lower, and the barrier to it wasn't calculated. In that functional it lies at -2.50 eV from the clean slab and the free adsorbate.", "series": ["Core levels of the products of the adsorption of ZnMe2 on the close-packed faces of bare metals, changing the metal", "Core levels of the products of the adsorption of ZnMe2 on the metals, nitrides and oxides that meet in selective deposition, changing the surface", "Core levels of the products of the adsorption of ZnMe2 on Ru(0001), changing how the surface is ended"], "slab": "The slab was cut from the bulk crystal, with 4 atomic layers. The lowest 2 are held at the bulk's places. Here its cell has 64 Ru, Zn, 2 C and 6 H in all, on 1.01 nm², which makes 0.99 of the added species per nm².", "definition": "A binding energy is the energy that takes one electron out of that atom's core shell, with the other electrons relaxed and the nuclei held, as in the main line of an X-ray photoelectron spectrum (XPS). It counts from the Fermi level. For a shift from a gas, the clean face's work function is added. A shift is this line less the other, so that a positive one is a higher binding energy. Its initial-state part is the change in the depth of the shell's Kohn–Sham level without a hole, and its final-state part is the rest, which is negative where the hole is better screened. Satellites, multiplets and vibrations are left out.", "method": "Plane-wave PAW DFT in VASP 6.6.1, in r²SCAN, RPBE and PBEsol, all on that one structure, with a cutoff of 450 eV, real-space projectors, Gaussian smearing of 0.15 eV, a shifted 3×3 mesh, and the Coulomb kernel cut off across the vacuum. The PAW files are Ru, Zn, C and H. Each energy is the difference of two self-consistent total energies, with and without the hole (ΔSCF). The hole is spherical and has no spin, and the rest of the core is frozen. The runs have no spin. The electron goes to the Fermi level. Our own classical correction, for a charge and its mirror image with the calculated dipole, takes out the repulsion of the hole's periodic images. Charges are Bader's, from critic2, and count the hole's own. They're only a rough guide to a shift, since a hole makes its atom's basin swell, and the border between two atoms of one element moves easily. So a species' gain of Bader electrons overstates what the hole draws from the slab, most of all where its atom is bonded to the surface. A bond here is a distance within about 0.4 Å of the sum of two covalent radii.", "scale": "The calculation gives only differences, so each functional is made to match one measured line of each element, which no shift depends on: Zn 2p3/2 at 1021.8 eV from the Fermi level in zinc (as given by the X-Ray Data Booklet); C 1s at 290.84 eV in CH4 gas (as given by Wang and Chong, 2025); Ru 3d5/2 at 280 eV from the Fermi level in ruthenium (as given by the X-Ray Data Booklet).", "known_errors": "Our lab check was on faces of metals, clean and with atoms or small molecules. r²SCAN missed 19 measured shifts of the substrate's own top atoms by 0.07 eV on average, or 20% of their mean size (RPBE by 0.06 eV and PBEsol by 0.06 eV), and by 0.1 at most, and had the right sign in 15 of the 15 of 0.2 eV or more. It missed 34 binding energies by 0.20 eV on average, or 0.05% (RPBE by 0.26 eV and PBEsol by 0.27 eV), and by 0.7 at most. In a change of those from one species or surface to another it missed by 0.29 eV, or 23% of the changes' mean size. That met our own marks. It had no case like this one, with such a species on this sort of substrate, so these values' errors may be larger. The scale of Zn is set in a metallic crystal, and carries over to other materials less well. On such scales r²SCAN's binding energies of gases were off from measurements by -0.1 to +0.1 eV for Sn, -1.2 to -0.3 eV for Ti, -1.1 to -0.3 eV for Cr, +0.3 to +0.4 eV for Fe and +0.2 to +0.9 eV for Co (at most 0.3%), and no other element was tested. A distance between such a line and another element's has that error too, and shifts between like compounds should be surer. On the molecules by which we chose the PAW files, r²SCAN's shifts differed on average from those of all-electron PySCF, whose whole core relaxes, by 0.14 eV for Zn (6%; 3 molecules; 0.29 eV in the final-state part alone), 0.05 eV for C (1%; 10 molecules; 0.03 eV in the final-state part alone) and 0.34 eV for Ru (5%; 3 molecules; 0.07 eV in the final-state part alone). In tests on Al, Cu or Ru, a line moved by 0.02 eV on average and 0.07 at most with the holes twice as far apart, at the same coverage (6 holes, in PBEsol); by 0.01 eV on average and 0.02 at most with a finer k-mesh (6 holes, in PBEsol); by 0.04 eV on average and 0.14 at most with a cutoff of 600 eV and exact projectors (6 holes, in r²SCAN). At the top of a tall species the holes' distance moved one by 0.11 eV. No thicker slab of a metal was tested. No shift of a surface species from a free molecule was checked against measurements, and such a one also has the error of the face's vacuum level. The lines are for this coverage, and include the field of the species in the other cells. In three PBEsol tests outside metals, a quarter of the coverage moved a line by 0.14 to 0.37 eV, or 14 to 27% of the species' change to the vacuum level. A line also depends on its structure: bonds 0.02 Å shorter moved one molecule's Hf 4f by 0.22 eV.", "substrate": {"about": "Its own lines are of a hole in a supercell of 96 atoms of the bulk crystal, at the slab's calculated lattice. The scales' crystals have lattices of their own, so even a pure metal's line can differ a little from the one that sets its scale.", "binding_energy_eV": {"Ru 3d5/2": {"r²SCAN": 279.99, "RPBE": 280.0, "PBEsol": 279.99}}, "clean_face's_work_function_eV": {"r²SCAN": 5.05, "RPBE": 4.87, "PBEsol": 5.17}, "work_function_with_the_species_in_r²SCAN_eV": 4.82}, "lines": [{"line": "Zn 2p3/2", "atom": "Zn1", "which_is": "Zn in CH3Zn, bonded to C, and to 3 Ru of the surface", "atoms_like_it_with_itself": 1, "bond_lengths_ang": {"C": [1.94], "surface Ru": [2.64, 2.68, 2.69]}, "height_over_the_clean_face's_outermost_heavy_atom_ang": 2.2, "binding_energy_eV": {"r²SCAN": 1020.85, "RPBE": 1020.89, "PBEsol": 1020.86}, "shifts": [{"from": "free ZnMe2's Zn bonded to 2 C", "eV": {"r²SCAN": -2.79, "RPBE": -2.81, "PBEsol": -2.62}, "initial-state_part_in_r²SCAN_eV": 0.49, "final-state_part_in_r²SCAN_eV": -3.28}], "in_r²SCAN": {"bader_charge_without_and_with_the_hole_e": [0.5, 0.77], "species'_gain_of_bader_electrons_with_the_hole": 0.77, "correction_for_the_hole's_images_already_included_eV": -0.01}}, {"line": "C 1s", "atom": "C2", "which_is": "C in CH3, bonded to 3 H, and to 3 Ru of the surface", "atoms_like_it_with_itself": 1, "bond_lengths_ang": {"H": [1.11, 1.12, 1.12], "surface Ru": [2.28, 2.29, 2.29]}, "height_over_the_clean_face's_outermost_heavy_atom_ang": 1.7, "binding_energy_eV": {"r²SCAN": 284.08, "RPBE": 284.17, "PBEsol": 284.21}, "shifts": [{"from": "free ZnMe2's C bonded to 3 H and Zn", "eV": {"r²SCAN": -0.43, "RPBE": -0.52, "PBEsol": -0.3}, "initial-state_part_in_r²SCAN_eV": 2.71, "final-state_part_in_r²SCAN_eV": -3.14}], "in_r²SCAN": {"bader_charge_without_and_with_the_hole_e": [-0.44, -1.2], "species'_gain_of_bader_electrons_with_the_hole": 0.69, "correction_for_the_hole's_images_already_included_eV": 0.0}}, {"line": "C 1s", "atom": "C3", "which_is": "C in CH3Zn, bonded to 3 H and Zn", "atoms_like_it_with_itself": 1, "bond_lengths_ang": {"H": [1.09, 1.09, 1.09], "Zn": [1.94]}, "height_over_the_clean_face's_outermost_heavy_atom_ang": 4.1, "doubt": "The hole draws much of an electron from the slab, although it lies over 4 Å above the surface. That state may be weak in a spectrum, whose main line would then lie higher.", "binding_energy_eV": {"r²SCAN": 282.81, "RPBE": 282.94, "PBEsol": 282.91}, "shifts": [{"from": "free ZnMe2's C bonded to 3 H and Zn", "eV": {"r²SCAN": -1.71, "RPBE": -1.74, "PBEsol": -1.6}, "initial-state_part_in_r²SCAN_eV": 0.45, "final-state_part_in_r²SCAN_eV": -2.16}], "in_r²SCAN": {"bader_charge_without_and_with_the_hole_e": [-0.37, -1.17], "species'_gain_of_bader_electrons_with_the_hole": 0.65, "correction_for_the_hole's_images_already_included_eV": -0.21}}, {"line": "Ru 3d5/2", "atom": "Ru4", "which_is": "surface Ru bonded to 9 Ru, and to Zn of the species", "atoms_like_it_with_itself": 3, "bond_lengths_ang": {"Ru": "2.58 to 2.73", "species Zn": [2.68]}, "height_over_the_clean_face's_outermost_heavy_atom_ang": 0.0, "binding_energy_eV": {"r²SCAN": 279.63, "RPBE": 279.63, "PBEsol": 279.65}, "shifts": [{"from": "the substrate's own line", "eV": {"r²SCAN": -0.37, "RPBE": -0.36, "PBEsol": -0.35}, "initial-state_part_in_r²SCAN_eV": -0.3, "final-state_part_in_r²SCAN_eV": -0.07}], "in_r²SCAN": {"bader_charge_without_and_with_the_hole_e": [-0.11, -0.38], "correction_for_the_hole's_images_already_included_eV": 0.0}}, {"line": "Ru 3d5/2", "atom": "Ru5", "which_is": "surface Ru bonded to 9 Ru, and to C of the species", "atoms_like_it_with_itself": 3, "bond_lengths_ang": {"Ru": "2.59 to 2.73", "species C": [2.28]}, "height_over_the_clean_face's_outermost_heavy_atom_ang": 0.0, "binding_energy_eV": {"r²SCAN": 279.78, "RPBE": 279.79, "PBEsol": 279.81}, "shifts": [{"from": "the substrate's own line", "eV": {"r²SCAN": -0.22, "RPBE": -0.21, "PBEsol": -0.19}, "initial-state_part_in_r²SCAN_eV": -0.17, "final-state_part_in_r²SCAN_eV": -0.05}], "in_r²SCAN": {"bader_charge_without_and_with_the_hole_e": [0.07, -0.22], "correction_for_the_hole's_images_already_included_eV": 0.0}}], "agreement_of_the_functionals": {"shifts_whose_sign_they_agree_on": 5, "shifts_whose_sign_they_disagree_on": 0, "their_mean_span": "0.12 eV, or 11% of the shifts' mean size"}, "clean_face's_top_atoms'_binding_energies_in_r²SCAN_eV": ["Ru bonded to 9 Ru, 0.0 Å deep: 279.65", "Ru bonded to 12 Ru, 2.0 Å deep: 280.16"], "structure": {"about": "In Å, with z along the outward normal. The atoms with lines are numbered, and the rest of the species and the slab's nearest atoms follow.", "cell_ang": [[10.788, 0.0, 0.0], [-5.394, 9.343, 0.0], [0.0, 0.0, 21.0]], "atoms": ["Zn1 0.00 0.00 0.00", "C2 -4.10 -2.36 -0.45", "C3 -0.10 -0.08 1.94", "Ru4 -1.40 0.76 -2.16", "Ru5 -5.42 -1.60 -2.14", "H -4.11 -3.40 -0.03", "H -5.00 -1.85 -0.02", "H -3.22 -1.85 0.00", "H -0.19 -1.12 2.26", "H 0.80 0.36 2.37", "H -0.97 0.48 2.29", "Ru -4.09 -3.90 -2.15", "Ru -2.76 -1.60 -2.14", "Ru -2.74 1.52 -4.23", "Ru -0.04 1.53 -4.22", "Ru -1.38 -0.80 -4.22", "Ru -5.44 -3.15 -4.22", "Ru -4.09 -0.80 -4.22", "Ru -6.79 -0.80 -4.23", "Ru 1.32 0.76 -2.16", "Ru -0.05 3.07 -2.17", "Ru -2.74 3.09 -2.17", "Ru -4.08 0.79 -2.17", "Ru -0.03 -1.60 -2.16", "Ru -8.15 -1.58 -2.17", "Ru -6.82 -3.94 -2.17", "Ru -6.80 0.76 -2.17", "Ru -1.36 -3.93 -2.17"]}, "run_times": ["the ground state of a slab in VASP, in PBEsol and then RPBE and then r²SCAN (73 atoms): 1,147 s on 16 vCPUs (Intel Xeon).", "a core hole of a slab in VASP, in PBEsol and then RPBE and then r²SCAN, 5 runs (73 atoms): 1,210 to 2,420 s each on 16 vCPUs (AMD EPYC, Intel Xeon)."]}